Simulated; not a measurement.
{"title": "Selective deposition: a molecule's loss from a full layer of BuPO₃H₂ [butylphosphonic acid] on bare Mo(110), by heat", "notation": "A star marks what is bound to the surface. Where an atom or a bond is called the face's, it may be the layer's.", "scope": "Only a few sorts of loss were searched, and “the by-product” is whatever leaves the layer. The molecule's going back as it came isn't among them. What a scission leaves on the metal wasn't followed further. No other isomer of what leaves was searched.", "series": [{"series": "Selective deposition: a molecule's loss from a layer of BuPO₃H₂ [butylphosphonic acid] on each surface, by heat", "what_changes": "the surface"}, {"series": "Selective deposition: a molecule's loss from a layer of each inhibitor on bare Mo(110), by heat", "what_changes": "the inhibitor"}], "method": {"slab": "The slab was cut from the bulk crystal, with 4 atomic layers. The lowest 2 are held at the bulk's places. Its pattern was then repeated in a wider cell. It carries a layer of PC₄H₁₀O₃ from BuPO₃H₂, held by O–Mo bonds (BuPO₃H₂ → PC₄H₁₀O₃* + ½ H₂), with 9 in the cell, or 5.9 per nm². Learned potentials proposed that packing, and it's full by our own criterion. For each sort of loss up to three molecules were tried, from the half that the potential finds better held (or the nearest pairs, for a disulfide), and the easiest is given. A weaker one may go sooner, and the last ones later. For this record DFT relaxed all but the 44 held atoms of the slab's 250 (Mo₈₈P₉C₃₆H₉₀O₂₇), in a periodic cell of 12.96 by 13.34 Å at 117° (1.54 nm²) that is 32.5 Å high.", "dft": "Plane-wave PAW DFT, with a cutoff of 540 eV (around which the plane waves fade out), a 2×2 mesh of k-points shifted from Γ by 0.5 and 0.5 of a step, Gaussian smearing of 0.2 eV and a dipole correction. Structures were converged on r²SCAN+rVV10's own forces, to 0.03 eV/Å unless a doubt says otherwise, by our optimiser, in which a learned potential only chooses the next point. Each energy is then a single point with a search for lower electronic states, magnetic ones included. The values in optB88-vdW, rev-vdW-DF2 and RPBE are such single points on r²SCAN+rVV10's structures, and not those methods' own minima or saddles. RPBE has no dispersion term, so can put a state that dispersion binds, as it does a large adsorbed molecule, far too high.", "search_for_reactions": "The sorts of reaction were chosen by rule, from the molecule's groups and the face's sites. Each was searched with the potential PET-MAD (PET-MAD-S 1.6, learned from r²SCAN without spin), with D3(BJ) added, from many conformers at a few sites of each kind, by climbing from half-made bonds and by driving them. DFT followed the likeliest paths of the likeliest sorts, going by their tops and by how firmly their products are held. A product is its own path's, and a lower one may lie at another site. A saddle has a negative curvature in DFT, and was followed down on both sides. No barrier was searched for between the layer and a path's own start. A lower path, or another reaction altogether, may exist.", "warnings": "The optimiser's points go through the program's interface for dynamics, which can warn of a trajectory's energy whenever the search jumps to an unrelated structure. A real change of electronic state at a given structure shows against its single point, and is then listed as a doubt.", "states": "All of these are r²SCAN+rVV10's, unless a key names another method. An atom's number is its place in the cell, and a bonded neighbour is any atom within about 1.3 times the sum of the covalent radii, which at a saddle can be a mere contact. Energies count from the surface before the step, with any arriving gas far away. An imaginary wavenumber is from DFT's curvature along a direction that the optimiser's model gave, so its size is a lower limit. The dipole is the whole cell's, and is positive where its positive end is on top. Lists of vibrations hold the other atoms still, and so can give a smaller imaginary one. Positions are those of the molecule and the atoms that hold it, with the vacuum along +z."}, "known_errors": ["This method's transition states missed our check against measurements: r²SCAN+rVV10 put 18 of 19, mostly of small molecules on silicon and metals, lower against the gas than experiments do, and was off by 0.38 eV on average (76% of their mean size, or 3.7 decades in a rate at 250 °C), and rev-vdW-DF2 by 0.30 eV (59%). A second check judged r²SCAN+rVV10's mean errors by pass marks that we fixed beforehand. Its measurements are mostly of small molecules, and its desorptions mostly of weakly bound ones, near 200 K. The 55 free-energy barriers to desorption from metals were 22% off, mostly too high, which passes, but is no better than guessing one value for all (rev-vdW-DF2 was 30% off, mostly too low, and misses). Without Au and Ag r²SCAN+rVV10's error is 32%, which would miss. The 31 on bare oxides and graphite were 18% off, which passes (rev-vdW-DF2 was 29% off, and misses). The 20 prefactors of desorption were 1.5 decades off, mostly too high, which only just passes, but is no better than guessing one value for all. The 16 free-energy barriers to a first reaction on metals were 26% off, mostly too low, which misses (rev-vdW-DF2 was 26% off, mostly too low, and misses). The 14 free-energy barriers to a layer's decomposition on metals were 51% off, mostly too high, which misses, and is no better than guessing one value for all (rev-vdW-DF2 was 50% off, and misses). The worst was four times too high, in a perfect layer that left its fragments no free site, and 3 more layers gave no value. The 10 chances that a precursor reacts at a collision were 4.2 decades off, too high in 8, which misses, and is no better than guessing one value for all (rev-vdW-DF2 was 4.0 decades off, too high in 8, and misses). About half of those references are our estimates from the dose that saturates a face, whereas the calculation is for its best site. The 12 chances that H₂ or CH₄ reacts at a collision with a metal were 1.6 decades off, too high in 12, which passes (rev-vdW-DF2 was 1.0 decades off, too high in 10, and passes). The 43 full layers' densities were 27% off, which misses. On metals the outcome was right for 42 of 43 molecules that react on heating, and 18 of 27 that leave whole, which misses. Another 5 of its slowest cases hadn't ended. No rate was checked for a precursor of Mo, Ru or Hf, on a native oxide, or for any precursor on a layer.", "Outside the rates, energies are electronic ones, extrapolated to no smearing, with no zero-point, thermal or entropy terms and no spin–orbit coupling. They hold for this slab and coverage, and the slab's size wasn't varied for this case.", "The layer is one small, perfect patch, and its neighbours' rearranging adds noise to every energy. A molecule beside a gap, a step or an earlier loss may go much sooner. One that has made further bonds to the face or to its neighbours, which this layer leaves out, may go much later.", "These are calculated steps on ideal slabs, and no forecast of whether or where a film grows, even where the methods agree. A rule that we built on such steps called 22 of 50 published cases of selective deposition rightly (44%), where always saying “no selectivity” gets 25."], "doubts": ["An acid's layer on a metal may also decompose by C–H scission, which wasn't searched, and so may go far sooner than this.", "Some of these results are doubtful; see the notes after them."], "reactions": [{"sort": "P–O scission, with which other bonds in the layer change too", "equation": "2 PC₄H₁₀O₃* → PC₄H₁₀O₂* + PC₄H₉O₃* + HO*", "reacting_bonds": {"where_the_path's_search_began": "with the P brought to a Mo atom bonded to ten Mo and one O, for the second molecule that was tried", "bonds_to_break": ["P129–O131"], "pairs_that_the_search_drew_together": ["P129–Mo77"]}, "outcome": "One saddle was found on the path.", "values": [{"quantity": "energy of the highest saddle, from the surface before it", "eV": {"r²SCAN+rVV10": 1.62, "optB88-vdW": 1.65, "rev-vdW-DF2": 1.46, "RPBE": 1.9}, "agreement": "The slab's 3 methods with dispersion agree on the sign, and span 0.19 eV, or 12% of r²SCAN+rVV10's value. RPBE, without dispersion, has the same sign as r²SCAN+rVV10."}, {"quantity": "reaction energy with all the products on the surface, from the surface before it", "eV": {"r²SCAN+rVV10": 0.24, "optB88-vdW": 0.3, "rev-vdW-DF2": 0.19, "RPBE": 0.52}, "agreement": "The slab's 3 methods with dispersion agree on the sign, and span 0.11 eV, or 46% of r²SCAN+rVV10's value. RPBE, without dispersion, has the same sign as r²SCAN+rVV10."}], "states": [{"state": "the path's start", "is": "a minimum", "energy_eV": 0.0, "lengths_Å": {"P129–O131": 1.55, "P129–Mo77": 3.19}, "other_bonds_since_the_reactants": "Mo81–O220 formed"}, {"state": "the saddle", "is": "a saddle", "energy_eV": 1.62, "lengths_Å": {"P129–O131": 1.91, "P129–Mo77": 2.68}, "imaginary_wavenumber_per_cm": 277, "bonded_neighbours_Å": {"Mo77": "O131 2.11, 10 Mo at 2.58 to 3.17, P129 2.68", "P129": "O132 1.62, O130 1.66, O131 1.91, C128 1.86, Mo73 2.52, Mo77 2.68", "O131": "P129 1.91, Mo77 2.11, Mo78 2.14"}, "bader_charges_e": {"Mo77": 0.28, "P129": 2.21, "O131": -1.27}, "work_function_eV": 2.72, "dipole_e_Å": 1.79, "other_bonds_since_the_reactants": "Mo73–P129 and Mo81–O220 formed"}, {"state": "the path's end", "is": "a minimum", "energy_eV": 0.24, "lengths_Å": {"P129–O131": 2.78, "P129–Mo77": 2.97}, "bonded_neighbours_Å": {"Mo77": "O131 2.15, O132 2.43, 10 Mo at 2.61 to 3.22", "P129": "O130 1.59, O132 1.66, C128 1.85, Mo78 2.69, Mo73 2.73", "O131": "H214 1.03, Mo82 2.03, Mo78 2.10, Mo77 2.15"}, "bader_charges_e": {"Mo77": 0.35, "P129": 2.06, "O131": -1.25}, "work_function_eV": 2.65, "dipole_e_Å": 1.85, "other_bonds_since_the_reactants": "Mo73–P129, Mo77–O132, Mo78–P129, Mo81–O220, Mo82–O131 and O131–H214 formed, and O204–H214 parted"}], "vibrations_at_its_top": {"method": "r²SCAN+rVV10, harmonic, with imaginary wavenumbers written as negative", "moving_atoms": "MoOP", "zero_point_energy_less_the_reactants_eV": -0.08, "wavenumbers_per_cm": [611, 532, 459, 418, 385, 200, 161, 155, -242]}, "positions_Å": {"the saddle": "Mo73 1.06 8.11 12.63; Mo77 -1.09 10.29 12.52; Mo78 -1.45 7.50 12.75; C128 0.08 8.20 16.25; P129 0.05 9.19 14.68; O130 1.66 9.37 14.34; O131 -1.78 9.11 14.12; O132 -0.24 10.55 15.51", "the path's end": "Mo73 1.20 8.07 12.53; Mo77 -1.18 10.24 12.56; Mo78 -1.23 7.44 12.87; Mo82 -3.98 9.78 12.53; C128 0.23 8.26 16.63; P129 -0.01 8.77 14.87; O130 1.42 9.25 14.38; O131 -2.50 8.93 13.63; O132 -0.80 10.23 14.96; H214 -2.56 8.92 14.66"}, "notes_on_the_results": {"doubts": ["By the path's end, O204–H214 parted too. The energies include that."]}}], "other_sorts_that_were_searched": [{"sort": "P–C scission", "equation": "C₄H₁₀O₃P* → C₄H₉* + HO₃P*", "outcome": "Its path in DFT was stopped unfinished, for lack of time."}], "rates": {"about": "Rates are by transition-state theory, from each named method's energies on r²SCAN+rVV10's structures, with a value for each temperature. The spread is the range of the methods' logarithms. rev-vdW-DF2 and optB88-vdW are close kin, so their agreement shows little. Gases are ideal, with their translation, rigid rotation, symmetry number and spin. Calculated vibrations are r²SCAN+rVV10's harmonic ones, of the whole molecule and of the surface's light atoms that it engages. A small imaginary one counts as real, and any under 50 cm⁻¹ is raised to that. Estimated vibrations come from a rule of ours, which turns a gas's rigid motions into soft vibrations and is fitted to calculated ones, so their prefactors are only typical ones. On 919 calculated states, most of them outside that fit, it misses the free energy's thermal part by 12% on average (about 13-fold in a rate at 280 °C), and by far more with bulky ligands, so it's shifted to match a like calculated state where there is one. “At once” marks a constant over kT/h, about 10¹³ s⁻¹, where this theory fails and no spread is given. A reaction's rate is how fast an unreacted site is converted for good, if that were its only reaction. A product can fall back until its by-product leaves, or until a further step uses it up, which is assumed to take a second. Only the time that a site spends unreacted is counted, so a rate can exceed that step's. Tunnelling, other conformers and a weakly bound molecule's free gliding are left out, so the spread isn't the whole error. These are single steps on an ideal face, and not rates of growth.", "celsius": [150, 250, 350, 450], "reactions": [{"equation": "2 PC₄H₁₀O₃* → PC₄H₁₀O₂* + PC₄H₉O₃* + HO*", "note": "By r²SCAN+rVV10 at 350 °C its product mostly falls back, so its rate rests on the assumed further step, and would be higher if that is quicker, as when its parts move apart on the metal or one of them desorbs.", "vibrations": "calculated and estimated", "over_its_transition_state": {"log10_prefactor_per_second_at_250_C": 13.5, "arrhenius_activation_energy_eV_at_250_C": {"r²SCAN+rVV10": 1.58, "rev-vdW-DF2": 1.43, "optB88-vdW": 1.62}, "log10_rate_constant_per_second": {"r²SCAN+rVV10": [-5.3, -1.7, 0.7, 2.5], "rev-vdW-DF2": [-3.5, -0.3, 1.9, 3.5], "optB88-vdW": [-5.8, -2.1, 0.4, 2.2], "spread": [2.3, 1.8, 1.5, 1.3]}}, "log10_reverse_rate_constant_per_second": {"r²SCAN+rVV10": [-3.4, -0.2, 2.0, 3.6], "rev-vdW-DF2": [-2.3, 0.7, 2.8, 4.3], "optB88-vdW": [-3.1, 0.0, 2.2, 3.8], "spread": [1.1, 0.9, 0.8, 0.7]}, "log10_rate_of_first_reaching_its_product_per_site_per_second": {"r²SCAN+rVV10": [-5.3, -1.7, 0.7, 2.5], "rev-vdW-DF2": [-3.5, -0.3, 1.9, 3.5], "optB88-vdW": [-5.8, -2.1, 0.4, 2.2], "spread": [2.3, 1.8, 1.5, 1.3]}, "log10_rate_per_site_per_second": {"r²SCAN+rVV10": [-5.3, -2.0, -1.3, -1.1], "rev-vdW-DF2": [-3.5, -1.1, -0.9, -0.7], "optB88-vdW": [-5.8, -2.4, -1.8, -1.6], "spread": [2.3, 1.3, 0.9, 0.9]}}]}, "notes_on_the_results": {"doubts": ["In 2 PC₄H₁₀O₃* → PC₄H₁₀O₂* + PC₄H₉O₃* + HO* nothing was followed to the gas. Its products lie where the path ended, which may be far above their lowest places. So the molecule may decompose nearly as fast as it crosses that top.", "No result was reached for P–C scission, which might be fast."]}, "run_times": ["r²SCAN+rVV10 relaxation, with the learned potential PET-MAD choosing the steps, 2 runs (250 atoms): 375 to 2,424 s each on 16 vCPUs (AMD EPYC, Intel Xeon).", "r²SCAN+rVV10 single point, with a search for lower electronic states, 5 runs (250 atoms): 2,188 to 2,877 s each on 16 vCPUs (AMD EPYC, Intel Xeon).", "search for the step's paths with the learned potential PET-MAD and D3(BJ), 2 runs (250 atoms): 5,437 to 18,555 s each on 32 vCPUs (Intel Xeon).", "r²SCAN+rVV10 search for saddles and their ends in the DFT code, with the learned potential PET-MAD choosing the steps (250 atoms): 5,698 s on 16 vCPUs (Intel Xeon).", "rev-vdW-DF2 single point, with a search for lower electronic states (250 atoms): 1,236 s on 16 vCPUs (AMD EPYC).", "optB88-vdW single point, with a search for lower electronic states (250 atoms): 850 s on 16 vCPUs (AMD EPYC).", "RPBE single point, with a search for lower electronic states (250 atoms): 1,621 s on 16 vCPUs (Intel Xeon).", "rev-vdW-DF2 single points on 2 structures in the DFT code, with a search for lower electronic states (250 atoms): 2,153 s on 16 vCPUs (AMD EPYC).", "optB88-vdW single points on 2 structures in the DFT code, with a search for lower electronic states (250 atoms): 1,790 s on 16 vCPUs (AMD EPYC).", "RPBE single points on 2 structures in the DFT code, with a search for lower electronic states (250 atoms): 1,514 s on 16 vCPUs (AMD EPYC).", "r²SCAN+rVV10 force constants by finite differences in the DFT code, 4 runs (250 atoms): 1,179 to 1,736 s each on 16 vCPUs (AMD EPYC, Intel Xeon)."]}